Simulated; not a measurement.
{"material": "amorphous SiO₂/largely crystalline HfO₂ with an oxide layer of 75% Ta and 25% Pm", "family": "dipole layers between amorphous silica and largely crystalline hafnia", "design": {"dopant": "Pm", "codopant": "Ta", "share": 75}, "added_cations_1e14_per_cm2": {"Pm": 1.81, "Ta": 5.44}, "method": "Learned potentials made this structure. NEP89 quenched the two films, and PET-MAD relaxed them, and then, with every mass set to 25 u, melted the middle of the stack at 5000 K, held it at 3200 K for 4.5 ps, cooled it to 1400 K in 9 ps and then to 100 K, and relaxed it. r²SCAN in our DFT code at 500 eV (PAW, Γ point, dipole correction) then relaxed it for up to 12 steps, towards 0.12 eV/Å. Atoms tagged 0 stayed where the potentials put them, and those tagged 2 moved as one body. The undoped stacks' and crystalline oxides' values were calculated beforehand in our DFT code, with the same PAW files. A threshold shift is the vacuum step of a blank, which is the same stack with a layer of HfO₂, less this stack's. The learned potential is poor for open 4f shells, so it melted La in place of Pm, and only the DFT relaxation tells the two apart. There Pm is trivalent, with its 4f electrons held in the core, so their levels are left out of the gap.", "check_against_measurements": "This method missed its check: for six elements, differences between mean shifts were 0.32 V off, where 0.25 was allowed and predicting no change gives 0.44. That supports a large change's direction, and not its size. The other quantities are unchecked. No measured shift was compared for Pm.", "limits": "There is no silicon channel, gate metal or fixed charge, and the layer was put at the interface by hand. The potentials have no explicit long-range electrostatics. PET-MAD's energies favour large dipoles more than r²SCAN's do, so it probably exaggerates differences between layers. The slab's free faces can set its gap. The melt's height is fixed by an assumed volume for each oxide, which the added thickness mostly repeats.", "note": "This is one small glass. Its step scatters from glass to glass by 0.6 to 1.2 V, depending on the layer, so only the mean of many is a prediction. A state's shares are as our DFT code divides it among the atoms, and another division would give other shares.", "caution": "Some of these results are doubtful; see the notes after them.", "zero_of_the_shifts": "The blank only adds HfO₂ to HfO₂, which should shift nothing, yet its vacuum step lies 0.26 ± 0.05 V from that of the stack with no layer, for an unknown cause. So the zero of these shifts is unsure by about that much, and those from the blank were mostly more negative than the measured ones. This layer's mean shift is negative from the blank and positive from the stack with no layer, so the calculation doesn't show which way it moves a threshold.", "threshold_shift_of_all_cells_V": {"mean": -0.23, "standard_error": 0.068, "cells": 128, "mean_from_the_stack_with_no_layer": 0.035}, "r2SCAN": {"vacuum_step_hafnia_less_silica_eV": -1.854, "slab_gap_eV": 3.937, "highest_filled_state_shares": {"O": 0.95, "Si": 0.01, "Hf": 0.02, "Ta": 0.02, "Pm": 0.0}, "lowest_empty_state_shares": {"O": 0.32, "Si": 0.04, "Hf": 0.01, "Ta": 0.62, "Pm": 0.0}, "threshold_shift_V": 0.177, "largest_force_left_eV_per_angstrom": 0.111, "dopants": {"Pm": {"effective_coordination_number": 4.66, "oxygen_bond_angstrom": 2.32, "share_of_its_oxygens_on_Si": 0.56, "share_of_its_oxygens_on_Hf": 0.11}, "Ta": {"effective_coordination_number": 4.83, "oxygen_bond_angstrom": 1.933, "share_of_its_oxygens_on_Si": 0.43, "share_of_its_oxygens_on_Hf": 0.22}}, "Si_O_Si_bridges": 41, "oxygens_on_one_Si": 14, "O_O_bonds": 0}, "structure_from_the_learned_potentials": {"cell_angstrom": [10.5, 10.5, 30.0], "elements": "O O O O Si O O Si Si Si O O Si O O O O Si Si O O O O O Si Si O Si O O O O O Si Si Si O Si Si Si Si O O O O O O Si O O O O O O O O O O Si Si Si O O Si O O Si O O O Si O O O Hf O O Hf O O O Hf O O Hf O Hf Hf O O O O Hf Hf Hf O O O Hf Hf O O O O O O O Hf Hf Hf Hf O O Hf Hf O O O O Hf O O Hf Hf O Hf O Hf O O O Hf O O O O O O Hf O O O O O O Ta Ta O Pm Ta O O Ta O O O O O O O O O Ta Ta O O O O O Pm", "tags": "01001011111001110110111010011010100000000111001001101010000100000110111021211212122221222112111221122222221111111222111112112112121212122222121111111111111111111111111111", "positions_angstrom": [[6.782, 2.084, 7.58], [0.891, 5.559, 10.558], [2.41, 1.189, 8.377], [6.141, 0.869, 5.34], [9.467, 3.386, 12.063], [6.708, 7.78, 6.608], [6.702, 7.367, 10.469], [10.396, 0.742, 11.579], [10.064, 4.999, 9.812], [9.198, 8.663, 12.432], [10.286, 4.643, 12.758], [4.824, 8.987, 5.461], [7.979, 6.825, 7.026], [2.547, 1.684, 13.874], [4.572, 6.076, 10.055], [9.76, 3.532, 10.462], [10.348, 5.186, 8.262], [2.444, 0.439, 9.816], [8.225, 7.289, 9.943], [9.706, 1.882, 7.982], [1.304, 0.898, 10.846], [9.597, 7.581, 13.514], [8.725, 5.784, 10.243], [5.014, 4.557, 7.777], [4.83, 2.101, 10.563], [10.426, 5.354, 6.646], [1.465, 5.712, 6.194], [9.723, 0.583, 15.795], [2.194, 9.382, 9.396], [2.702, 5.34, 8.472], [10.131, 1.999, 12.562], [10.083, 3.88, 6.09], [10.273, 9.89, 12.434], [9.359, 0.531, 8.816], [7.016, 2.098, 5.967], [4.957, 0.007, 6.068], [5.346, 5.989, 5.518], [6.513, 0.741, 8.437], [1.21, 9.049, 8.1], [5.143, 7.518, 6.128], [9.977, 2.309, 6.436], [9.122, 8.276, 10.847], [1.816, 6.399, 12.922], [4.543, 6.633, 15.141], [9.336, 6.486, 6.151], [7.905, 10.429, 8.455], [3.772, 0.869, 10.608], [2.366, 6.455, 7.345], [0.948, 1.643, 6.101], [7.666, 9.205, 12.821], [6.098, 1.362, 9.862], [7.331, 5.355, 7.216], [2.149, 3.809, 12.147], [8.602, 1.874, 5.627], [4.194, 3.439, 9.87], [1.222, 7.476, 7.89], [6.362, 3.542, 5.567], [3.753, 7.246, 6.991], [2.174, 0.802, 6.781], [5.484, 6.623, 11.279], [5.979, 4.816, 6.496], [10.334, 9.829, 8.375], [5.356, 10.391, 7.666], [4.13, 4.898, 9.093], [1.809, 9.721, 6.753], [4.653, 7.593, 12.237], [2.717, 3.27, 13.56], [3.577, 0.885, 5.96], [9.293, 0.787, 10.398], [4.102, 4.064, 13.904], [1.255, 5.191, 12.076], [8.545, 7.534, 8.346], [7.674, 5.605, 22.834], [8.046, 4.654, 19.601], [2.422, 6.724, 23.13], [2.38, 6.976, 20.986], [2.629, 4.21, 20.489], [9.424, 1.472, 23.132], [9.512, 7.051, 20.996], [7.672, 8.131, 22.642], [5.198, 9.796, 14.287], [4.172, 4.14, 24.23], [4.164, 2.884, 22.647], [5.922, 8.096, 24.593], [2.422, 1.475, 23.132], [9.516, 5.879, 16.956], [5.924, 6.722, 23.125], [4.172, 9.389, 24.228], [2.425, 5.29, 24.66], [10.41, 2.111, 16.024], [0.74, 9.723, 19.0], [0.669, 8.13, 22.644], [7.768, 8.465, 20.661], [2.444, 0.318, 19.138], [4.164, 2.93, 20.581], [5.926, 5.288, 24.654], [0.67, 2.881, 22.649], [7.072, 7.964, 15.437], [5.699, 0.542, 18.916], [5.923, 1.473, 23.13], [9.423, 2.845, 24.602], [2.42, 8.097, 24.6], [5.922, 0.037, 24.657], [2.424, 0.039, 24.658], [4.172, 0.358, 22.838], [7.672, 2.88, 22.646], [5.695, 4.228, 20.512], [9.443, 6.018, 18.859], [7.451, 2.847, 20.289], [0.812, 3.037, 20.535], [4.22, 8.314, 20.426], [6.191, 2.854, 18.256], [8.325, 0.392, 14.962], [0.672, 9.386, 24.229], [7.673, 9.385, 24.227], [9.423, 0.035, 24.658], [7.183, 5.095, 14.517], [0.756, 7.112, 18.925], [6.005, 7.047, 21.031], [9.683, 0.548, 19.103], [0.369, 4.663, 19.499], [7.673, 0.356, 22.84], [2.252, 5.775, 19.268], [6.22, 5.834, 19.399], [9.422, 8.094, 24.596], [0.709, 8.379, 20.531], [0.798, 1.796, 18.984], [7.674, 4.139, 24.227], [5.833, 1.664, 20.95], [9.422, 5.288, 24.656], [6.695, 5.946, 17.472], [0.673, 4.137, 24.233], [2.405, 1.676, 21.005], [5.922, 2.848, 24.598], [2.516, 9.454, 20.741], [0.673, 0.354, 22.839], [0.675, 5.603, 22.84], [2.421, 2.848, 24.604], [9.425, 6.722, 23.127], [4.164, 8.133, 22.644], [9.419, 2.147, 20.822], [4.172, 5.607, 22.839], [9.37, 9.662, 20.601], [4.12, 9.627, 18.82], [5.737, 0.655, 16.901], [6.203, 3.754, 13.223], [6.301, 6.172, 15.718], [6.23, 2.618, 14.842], [3.259, 8.092, 13.826], [6.962, 9.583, 14.508], [6.074, 9.488, 20.293], [2.695, 4.869, 17.54], [5.39, 2.507, 16.542], [1.797, 3.898, 14.847], [4.004, 1.72, 18.989], [7.703, 1.075, 19.238], [2.13, 6.52, 15.521], [5.96, 5.304, 12.126], [0.612, 0.011, 15.106], [7.792, 7.308, 19.095], [5.318, 2.527, 12.052], [2.314, 0.488, 17.055], [3.247, 5.013, 15.774], [1.749, 1.565, 15.696], [4.241, 6.643, 19.168], [5.116, 4.562, 16.291], [7.926, 3.384, 12.518], [9.329, 0.026, 17.25], [3.514, 2.608, 16.249], [10.389, 5.978, 14.913]]}, "structure_after_r2SCAN": {"cell_angstrom": [10.5, 10.5, 30.0], "elements": "O O O O Si O O Si Si Si O O Si O O O O Si Si O O O O O Si Si O Si O O O O O Si Si Si O Si Si Si Si O O O O O O Si O O O O O O O O O O Si Si Si O O Si O O Si O O O Si O O O Hf O O Hf O O O Hf O O Hf O Hf Hf O O O O Hf Hf Hf O O O Hf Hf O O O O O O O Hf Hf Hf Hf O O Hf Hf O O O O Hf O O Hf Hf O Hf O Hf O O O Hf O O O O O O Hf O O O O O O Ta Ta O Pm Ta O O Ta O O O O O O O O O Ta Ta O O O O O Pm", "tags": "01001011111001110110111010011010100000000111001001101010000100000110111021211212122221222112111221122222221111111222111112112112121212122222121111111111111111111111111111", "positions_angstrom": [[6.782, 2.084, 7.58], [0.858, 5.784, 10.535], [2.41, 1.189, 8.377], [6.141, 0.869, 5.34], [9.605, 3.497, 12.095], [6.708, 7.78, 6.608], [6.694, 7.484, 10.372], [10.441, 0.808, 11.575], [10.074, 5.093, 9.816], [9.226, 8.756, 12.437], [10.427, 4.767, 12.783], [4.824, 8.987, 5.461], [7.979, 6.825, 7.026], [2.743, 2.057, 13.848], [4.571, 6.112, 10.012], [9.888, 3.627, 10.497], [10.348, 5.186, 8.262], [2.479, 0.454, 9.816], [8.233, 7.338, 9.94], [9.706, 1.882, 7.982], [1.356, 0.941, 10.854], [9.598, 7.669, 13.524], [8.7, 5.819, 10.244], [5.014, 4.557, 7.777], [4.872, 2.139, 10.581], [10.426, 5.354, 6.646], [1.465, 5.712, 6.194], [9.892, 0.947, 15.731], [2.201, 9.396, 9.4], [2.702, 5.34, 8.472], [10.221, 2.079, 12.561], [10.083, 3.88, 6.09], [10.333, 9.953, 12.43], [9.359, 0.531, 8.816], [7.016, 2.098, 5.967], [4.957, 0.007, 6.068], [5.346, 5.989, 5.518], [6.513, 0.741, 8.437], [1.21, 9.049, 8.1], [5.143, 7.518, 6.128], [9.977, 2.309, 6.436], [9.123, 8.311, 10.869], [1.814, 6.677, 12.873], [4.711, 6.942, 15.15], [9.336, 6.486, 6.151], [7.905, 10.429, 8.455], [3.81, 0.901, 10.612], [2.366, 6.455, 7.345], [0.948, 1.643, 6.101], [7.744, 9.401, 12.841], [6.122, 1.384, 9.864], [7.331, 5.355, 7.216], [2.328, 4.145, 12.089], [8.602, 1.874, 5.627], [4.203, 3.452, 9.876], [1.222, 7.476, 7.89], [6.362, 3.542, 5.567], [3.753, 7.246, 6.991], [2.174, 0.802, 6.781], [5.509, 6.716, 11.184], [5.979, 4.816, 6.496], [10.334, 9.829, 8.375], [5.356, 10.391, 7.666], [4.13, 4.898, 9.093], [1.809, 9.721, 6.753], [4.7, 7.68, 12.15], [2.891, 3.636, 13.516], [3.577, 0.885, 5.96], [9.331, 0.83, 10.397], [4.28, 4.416, 13.866], [1.317, 5.439, 12.027], [8.545, 7.534, 8.346], [8.024, 6.117, 22.788], [8.389, 5.101, 19.523], [2.772, 7.236, 23.085], [2.724, 7.47, 20.946], [2.982, 4.684, 20.427], [9.774, 1.984, 23.086], [9.837, 7.545, 20.965], [8.022, 8.643, 22.596], [5.266, 9.983, 14.22], [4.522, 4.652, 24.185], [4.514, 3.396, 22.602], [6.272, 8.609, 24.548], [2.772, 1.987, 23.086], [9.904, 6.188, 16.88], [6.274, 7.235, 23.08], [4.521, 9.902, 24.182], [2.775, 5.802, 24.614], [10.569, 2.489, 15.94], [1.061, 10.216, 18.971], [1.019, 8.642, 22.598], [8.112, 8.9, 20.598], [2.777, 0.784, 19.075], [4.509, 3.407, 20.524], [6.275, 5.801, 24.608], [1.02, 3.393, 22.603], [7.199, 8.3, 15.414], [6.049, 1.01, 18.885], [6.273, 1.985, 23.084], [9.773, 3.357, 24.556], [2.77, 8.609, 24.554], [6.272, 0.549, 24.611], [2.773, 0.551, 24.612], [4.522, 0.87, 22.792], [8.022, 3.393, 22.6], [6.045, 4.7, 20.442], [9.786, 6.455, 18.747], [7.796, 3.326, 20.247], [1.161, 3.512, 20.479], [4.562, 8.788, 20.374], [6.48, 3.257, 18.207], [8.494, 0.681, 14.931], [1.022, 9.898, 24.183], [8.023, 9.897, 24.181], [9.773, 0.548, 24.613], [7.25, 5.364, 14.408], [1.072, 7.598, 18.883], [6.362, 7.517, 20.978], [10.011, 1.033, 19.043], [0.708, 5.162, 19.503], [8.023, 0.868, 22.794], [2.573, 6.268, 19.251], [6.564, 6.298, 19.32], [9.772, 8.606, 24.551], [1.024, 8.866, 20.481], [1.132, 2.29, 18.918], [8.024, 4.651, 24.181], [6.163, 2.143, 20.904], [9.772, 5.8, 24.61], [7.045, 6.279, 17.389], [1.023, 4.65, 24.187], [2.759, 2.161, 20.955], [6.272, 3.36, 24.552], [2.848, 9.932, 20.684], [1.023, 0.866, 22.793], [1.025, 6.115, 22.794], [2.771, 3.36, 24.558], [9.775, 7.234, 23.081], [4.514, 8.645, 22.598], [9.771, 2.626, 20.785], [4.522, 6.119, 22.793], [9.679, 10.14, 20.53], [4.456, 10.101, 18.791], [5.981, 1.043, 16.863], [6.321, 3.942, 13.156], [6.499, 6.472, 15.658], [6.328, 2.906, 14.838], [3.429, 8.257, 13.766], [7.044, 9.904, 14.493], [6.428, 9.952, 20.242], [2.944, 5.357, 17.523], [5.536, 2.888, 16.559], [1.96, 4.275, 14.785], [4.327, 2.201, 18.906], [8.041, 1.564, 19.201], [2.3, 6.847, 15.401], [6.084, 5.422, 11.997], [0.796, 0.388, 15.06], [8.133, 7.741, 19.013], [5.4, 2.647, 12.046], [2.563, 0.9, 16.992], [3.452, 5.358, 15.747], [1.913, 1.939, 15.638], [4.584, 7.121, 19.121], [5.327, 4.918, 16.296], [8.059, 3.52, 12.535], [9.593, 0.43, 17.228], [3.647, 3.079, 16.221], [10.665, 6.203, 14.802]]}, "notes_on_the_results": {"known_limit": "Where our DFT code holds a lanthanide's 4f shell in the core, it uses pslibrary's PAW files with an added f projector. That projector was set by agreement with VASP, so a repeat in VASP isn't wholly independent. "}, "run_times": ["melt and quench of 2 cells with the learned potential PET-MAD, 64 runs (170 atoms): 2,063 to 6,745 s each on 4 vCPUs (AMD EPYC, Intel Xeon).", "r²SCAN relaxation in our DFT code, 128 runs (170 atoms): 132 to 729 s each on 16 vCPUs (AMD EPYC, Intel Xeon).", "HSE06 single point in our DFT code, 4 runs (170 atoms): 686 to 1,830 s each on 16 vCPUs (AMD EPYC, Intel Xeon)."]}